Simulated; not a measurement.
{"formula": "RuP3", "space_group": "P-1", "property": "refractive index and optical absorption", "method": {"name": "r²SCAN by independent particles, moved to HSE06's gap, without excitons, local fields, phonons or spin–orbit coupling", "program": "dft", "known_error": "In our tests on 54 crystals with direct gaps over 1.2 eV, it missed the refractive index measured below the gap by 3% on average, while Abbe numbers were about a quarter too high, and absorption near the edge was often only half the measured."}, "notes": ["The onsets share the error of HSE06's gap. In our tests on 13 compounds of Ru, Rh or Os without moments, to which it gave under 2.3 eV, HSE06's gap was always wider than the measured one, by 0.35 eV on average.", "The remaining notes are on the crystal's structure and ground state.", "The gap in r²SCAN is typically 20 to 30% too narrow, by our tests."], "caution": "Some of these results are doubtful; see the notes after them.", "values": {"refractive_index_at_long_wavelengths": 3.67, "electronic_permittivity": 13.5, "refractive_index_at_589_nm": 4.2, "refractive_index_at_589_nm_by_polarisation": {"at 29° from a": 4.01, "at 39° from c": 4.25, "at 19° from b": 4.33}, "birefringence_at_long_wavelengths": 0.159, "birefringence_at_589_nm": 0.323, "abbe_number": null, "onset_of_direct_absorption_at_1_per_μm_eV": 2.22, "onset_above_band_gap_eV": 0.29, "onset_of_direct_absorption_at_10_per_μm_eV": 2.7, "direct_absorption_at_589_nm_per_μm": 0.035, "efficiency_of_an_ideal_solar_cell_0.5_μm_thick_by_direct_absorption_percent": 15.8}, "structure": {"cell": {"a": 5.895, "b": 5.953, "c": 8.117, "alpha": 68.66, "beta": 70.26, "gamma": 72.78}, "sites": [["Ru", "2i", 0.2232, 0.3664, 0.0437], ["Ru", "2i", 0.2725, 0.0698, 0.6278], ["P", "2i", 0.1604, 0.7815, 0.3424], ["P", "2i", 0.1774, 0.6619, 0.7658], ["P", "2i", 0.1825, 0.0519, 0.9409], ["P", "2i", 0.3068, 0.4714, 0.5521], ["P", "2i", 0.3298, 0.0814, 0.3195], ["P", "2i", 0.3476, 0.6832, 0.0855]], "relaxed_in": "r²SCAN", "starting_structure": "a calculated one from the Materials Project"}, "ground_state": {"method": "r²SCAN", "program": "dft", "energy_above_hull_meV_per_atom": 0, "magnetic_order": "none"}, "notes_on_the_results": {"notes": ["Every transition is moved up by 0.75 eV, which makes the least direct gap 2.09 eV, as in HSE06. The band gap in HSE06 is 1.93 eV, and without phonons nothing is absorbed between the two.", "The transition across r²SCAN's least direct gap, at Γ, is weak: its Kane energy 2|p|²/m is 0.03 eV, as a mean over polarisations. The first transition at that point whose mean Kane energy is 1 eV or more lies 0.71 eV higher.", "Some polarisation reaches 1 per μm at 2.19 eV, and at 2.30 eV all of them do, a spread of 0.11 eV.", "Up to 9 eV, the mean ε₂, smoothed, has a peak of 24 at 4.7 eV.", "Light of 589 nm lies above the direct gap, so the index there is the real part of a complex one, which we haven't tested and which can change fast with the wavelength. The mean index rises by 0.4353 from 656 to 486 nm, for an Abbe number of 7.4, which doesn't count, since the crystal absorbs at or near those wavelengths.", "Sunlight (AM1.5G) offers 16.3 mA/cm² above the band gap of 1.93 eV, of which a film 500 nm thick on a mirror, with no reflection at its front, absorbs 10.6. With only the radiative loss of a perfect absorber with that gap, a film's efficiency would be 15.8%."]}, "run_times": {"this_property": ["HSE06 single point with band energies (16 atoms, 75 k-points, bands at 5 k-points): 5.1 min on 16 vCPUs (AMD EPYC).", "r²SCAN single point with independent-particle optics, 2 runs (16 atoms, 75 k-points): 13 s (1 k-point for the optics, 42 empty bands) and 5.3 min (72 empty bands) on 4 vCPUs (AMD EPYC).", "Together these used 1.7 vCPU-hours."]}}